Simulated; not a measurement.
{"formula": "NaHoNiWO6", "space_group": "P2_1", "property": "phonon spectrum", "method": {"name": "harmonic phonons by finite displacements in r²SCAN+U", "program": "Our DFT code for the forces and phonopy 4.13 for the interpolation, with our own scripts for the force constants and sums", "known_error": "In our tests of r²SCAN on magnetic insulators, mostly with a U, the highest optical frequency at Γ, without any longitudinal shift, was typically 1% from the measured one and at worst 35% (17 crystals), and the entropy, which lacks the spins' part, up to 22% too low (4)."}, "notes": ["The force constants are from frozen waves at 8 distinct wavevectors, on a superlattice that is at least 10 Å across.", "The LO–TO splitting is from Born charges and ε∞ found by perturbation theory in our DFT code with PBEsol+U, on the crystal as relaxed in PBEsol+U, with a U of 6.2 eV on Ni and 6.2 eV on W, so the longitudinal modes and the highest frequency are less sure than the rest.", "The optical frequencies at Γ are without the shift of the longitudinal modes.", "The sums over the modes are given whether or not the crystal survives to each temperature, and leave out anharmonicity, thermal expansion and the spins' part.", "The sums also lack the part of the 4f electrons that are held in the core.", "An instability between the calculated wavevectors could be missed, as could a weak one to a uniform strain.", "The Debye temperature is that of a Debye spectrum with the same mean frequency, and can lie far from the usual one, which rests on the sound waves.", "The dispersion's lines are in the reciprocal axes of the conventional cell, and run from Γ up to the wave that doubles the primitive cell. A point with * is interpolated, which is least sure for the lowest branches, and can make a real mode imaginary. At ζ = 0 the longitudinal modes have their shift for that direction.", "Wavevectors q are in the reciprocal axes of the conventional cell.", "Our tests of these vibrations against measurement had no crystal with a partly filled 4f shell in the core.", "The values leave out spin–orbit coupling.", "The remaining notes are on the crystal's structure and ground state.", "Ho is calculated as trivalent, with its 4f electrons held in the core, so their moment and levels are left out. Its PAW file is pslibrary's, regenerated with an added f projector that was set by agreement with VASP.", "In our tests on oxides of divalent Mn or Ni, the gap in r²SCAN with a U was mostly too narrow, by up to 1.8 eV.", "With spin–orbit coupling a gap in r²SCAN+U is usually too narrow, so it needn't be nearer the real one than the gap without.", "The ground state's values with spin–orbit coupling are our DFT code's without it, plus the changes that VASP finds in r²SCAN+U, since our DFT code can't add it with our PAW files that hold 4f electrons in the core.", "r²SCAN+U can choose the wrong magnetic order, or give one to a crystal that really has none."], "caution": "The crystal's structure or ground state is in some doubt; see the notes after the results.", "values": {"has_imaginary_modes": false, "highest_frequency_cm-1": 887, "optical_frequencies_at_gamma_cm-1": [87, 99, 114, 129, 130, 139, 141, 149, 155, 161, 174, 175, 178, 200, 208, 215, 218, 232, 241, 243, 248, 250, 255, 261, 264, 280, 287, 306, 307, 323, 324, 339, 343, 350, 361, 380, 396, 412, 420, 434, 459, 474, 497, 502, 520, 521, 549, 562, 574, 603, 604, 674, 681, 745, 794, 848, 860], "highest_longitudinal_frequency_at_gamma_cm-1": 886, "frequencies_at_zone_boundary_cm-1": {"q = (0, 0, 1/2)": [48, 49, 79, 90, 92, 116, 121, 125, 130, 137, 146, 151, 170, 174, 179, 193, 199, 201, 211, 221, 226, 242, 242, 246, 252, 253, 260, 272, 284, 287, 307, 309, 325, 335, 339, 341, 355, 372, 380, 400, 424, 427, 461, 472, 473, 498, 501, 520, 526, 548, 562, 599, 601, 651, 677, 679, 742, 818, 861, 887], "q = (1/2, 0, 1/2)": [75, 80, 88, 94, 99, 100, 120, 125, 133, 138, 144, 156, 176, 178, 186, 193, 194, 199, 204, 216, 219, 229, 233, 236, 238, 248, 263, 271, 287, 297, 303, 317, 319, 333, 355, 361, 367, 377, 382, 390, 434, 439, 443, 447, 471, 485, 513, 518, 529, 541, 560, 582, 637, 675, 678, 717, 727, 822, 851, 873], "q = (1/2, 1/2, 0)": [75, 75, 90, 90, 106, 106, 127, 127, 135, 135, 147, 147, 158, 158, 171, 171, 183, 183, 205, 205, 228, 228, 244, 244, 258, 258, 264, 264, 303, 303, 312, 312, 343, 343, 359, 359, 376, 376, 400, 400, 425, 425, 438, 438, 478, 478, 526, 526, 544, 544, 586, 586, 607, 607, 723, 723, 775, 775, 851, 851], "q = (1/2, 0, 0)": [80, 84, 85, 88, 98, 101, 122, 129, 132, 145, 146, 155, 167, 174, 178, 186, 195, 197, 198, 219, 226, 229, 231, 243, 244, 256, 260, 267, 292, 297, 313, 319, 322, 337, 348, 353, 354, 378, 379, 413, 424, 436, 448, 451, 470, 487, 512, 518, 529, 542, 560, 581, 652, 672, 689, 698, 734, 820, 849, 865], "q = (0, 1/2, 0)": [80, 80, 86, 86, 102, 102, 125, 125, 139, 139, 151, 151, 168, 168, 177, 177, 190, 190, 218, 218, 231, 231, 241, 241, 260, 260, 268, 268, 294, 294, 306, 306, 339, 339, 353, 353, 356, 356, 396, 396, 425, 425, 458, 458, 487, 487, 524, 524, 544, 544, 579, 579, 603, 603, 721, 721, 791, 791, 854, 854], "q = (0, 1/2, 1/2)": [81, 81, 85, 85, 98, 98, 119, 119, 129, 129, 160, 160, 178, 178, 189, 189, 197, 197, 212, 212, 231, 231, 238, 238, 258, 258, 268, 268, 286, 286, 307, 307, 327, 327, 351, 351, 366, 366, 394, 394, 422, 422, 460, 460, 486, 486, 525, 525, 541, 541, 579, 579, 601, 601, 713, 713, 792, 792, 862, 862], "q = (1/2, 1/2, 1/2)": [84, 84, 95, 95, 103, 103, 115, 115, 132, 132, 144, 144, 158, 158, 179, 179, 199, 199, 211, 211, 228, 228, 239, 239, 249, 249, 267, 267, 299, 299, 328, 328, 338, 338, 356, 356, 373, 373, 402, 402, 421, 421, 445, 445, 474, 474, 524, 524, 543, 543, 587, 587, 610, 610, 718, 718, 780, 780, 855, 855]}, "dispersion_cm-1": {"(ζ, 0, 0)": {"ζ = 0": [0, 0, 0, 87, 99, 114, 129, 132, 139, 141, 149, 155, 161, 174, 175, 181, 200, 207, 215, 218, 239, 241, 244, 249, 250, 255, 261, 264, 280, 295, 307, 316, 323, 329, 339, 350, 357, 362, 396, 410, 420, 429, 459, 469, 474, 502, 510, 521, 537, 549, 564, 575, 603, 659, 674, 707, 745, 822, 850, 860], "ζ = 1/4*": [46, 48, 78, 95, 99, 111, 120, 129, 133, 145, 150, 155, 160, 164, 174, 183, 198, 207, 214, 218, 224, 235, 239, 247, 248, 257, 259, 269, 287, 301, 305, 319, 323, 335, 341, 350, 355, 371, 393, 414, 420, 428, 448, 461, 478, 493, 509, 521, 528, 552, 560, 574, 631, 667, 678, 704, 741, 821, 849, 863], "ζ = 1/2": [80, 84, 85, 88, 98, 101, 122, 129, 132, 145, 146, 155, 167, 174, 178, 186, 195, 197, 198, 219, 226, 229, 231, 243, 244, 256, 260, 267, 292, 297, 313, 319, 322, 337, 348, 353, 354, 378, 379, 413, 424, 436, 448, 451, 470, 487, 512, 518, 529, 542, 560, 581, 652, 672, 689, 698, 734, 820, 849, 865]}, "(0, ζ, 0)": {"ζ = 0": [0, 0, 0, 87, 99, 114, 129, 130, 139, 144, 149, 160, 161, 174, 175, 178, 200, 207, 217, 218, 232, 242, 243, 248, 250, 260, 263, 264, 281, 287, 306, 317, 324, 325, 343, 350, 361, 380, 393, 401, 412, 434, 449, 462, 497, 501, 509, 520, 522, 562, 565, 574, 604, 615, 681, 745, 774, 794, 848, 860], "ζ = 1/4*": [46, 48, 78, 92, 100, 108, 122, 131, 137, 142, 147, 158, 162, 168, 173, 186, 187, 203, 215, 221, 225, 240, 241, 248, 259, 259, 265, 265, 287, 293, 306, 310, 330, 338, 345, 350, 359, 373, 389, 402, 414, 439, 442, 465, 492, 493, 515, 522, 532, 556, 570, 578, 602, 612, 695, 739, 780, 794, 849, 859], "ζ = 1/2": [80, 80, 86, 86, 102, 102, 125, 125, 139, 139, 151, 151, 168, 168, 177, 177, 190, 190, 218, 218, 231, 231, 241, 241, 260, 260, 268, 268, 294, 294, 306, 306, 339, 339, 353, 353, 356, 356, 396, 396, 425, 425, 458, 458, 487, 487, 524, 524, 544, 544, 579, 579, 603, 603, 721, 721, 791, 791, 854, 854]}, "(0, 0, ζ)": {"ζ = 0": [0, 0, 0, 87, 99, 114, 129, 130, 140, 141, 149, 155, 164, 174, 176, 183, 200, 208, 215, 218, 232, 241, 248, 249, 250, 255, 261, 270, 280, 287, 306, 307, 323, 333, 339, 348, 350, 377, 396, 409, 413, 420, 459, 470, 474, 500, 502, 520, 521, 549, 562, 596, 603, 647, 674, 682, 745, 813, 860, 886], "ζ = 1/4*": [31, 32, 58, 85, 97, 115, 125, 127, 134, 144, 148, 152, 171, 172, 175, 188, 199, 204, 212, 220, 232, 239, 246, 249, 250, 253, 259, 272, 281, 288, 307, 308, 325, 331, 340, 345, 352, 375, 387, 404, 419, 424, 460, 471, 474, 499, 502, 520, 523, 549, 562, 598, 603, 649, 675, 681, 744, 815, 861, 886], "ζ = 1/2": [48, 49, 79, 90, 92, 116, 121, 125, 130, 137, 146, 151, 170, 174, 179, 193, 199, 201, 211, 221, 226, 242, 242, 246, 252, 253, 260, 272, 284, 287, 307, 309, 325, 335, 339, 341, 355, 372, 380, 400, 424, 427, 461, 472, 473, 498, 501, 520, 526, 548, 562, 599, 601, 651, 677, 679, 742, 818, 861, 887]}}, "density_of_states": {"bin_width_cm-1": 50, "percent_of_modes": [0, 7, 11, 11, 12, 9, 9, 7, 6, 5, 6, 4, 3, 2, 3, 1, 2, 3]}, "mean_frequency_cm-1": 348, "mean_frequency_by_element_cm-1": {"Na": 198, "Ho": 136, "Ni": 221, "W": 200, "O": 454}, "debye_temperature_of_the_mean_frequency_K": 667, "widest_gap_cm-1": 12, "branch_groups": [{"branches": 58, "range_cm-1": [0, 835], "kinetic_energy_percent": {"O": 59, "Ho": 10, "Na": 10, "Ni": 10, "W": 10}}, {"branches": 2, "range_cm-1": [847, 887], "kinetic_energy_percent": {"O": 98}}], "zero_point_energy_meV_per_atom": 64.7, "vibrational_free_energy_meV_per_atom": {"50 K": 65, "100 K": 63, "200 K": 53, "298 K": 36, "600 K": -53, "1000 K": -226}, "vibrational_entropy_J_per_K_mol_atoms": {"50 K": 1.2, "100 K": 5.0, "200 K": 13.2, "298 K": 20.2, "600 K": 35.3, "1000 K": 47.5}, "isochoric_heat_capacity_J_per_K_mol_atoms": {"50 K": 3.0, "100 K": 8.3, "200 K": 15.6, "298 K": 19.3, "600 K": 23.2, "1000 K": 24.3}, "isochoric_specific_heat_at_298_K_J_per_g_K": 0.367, "mean_on_site_force_constant_N_per_m": {"Na": 59, "Ho": 230, "Ni": 186, "W": 705, "O": 229}, "rms_displacement_along_one_axis_at_298_K_Å": {"Na": 0.11, "Ho": 0.066, "Ni": 0.065, "W": 0.056, "O": 0.078}, "rms_displacement_along_one_axis_at_0_K_Å": {"Na": 0.064, "Ho": 0.03, "Ni": 0.038, "W": 0.026, "O": 0.054}, "rms_displacement_by_axis_at_298_K_Å": {"Na": {"a": 0.106, "b": 0.111, "c": 0.112}, "Ho": {"a": 0.066, "b": 0.063, "c": 0.067}, "Ni": {"a": 0.066, "b": 0.065, "c": 0.064}, "W": {"a": 0.057, "b": 0.056, "c": 0.056}, "O": {"a": 0.078, "b": 0.078, "c": 0.078}}}, "structure": {"cell": {"a": 5.298, "b": 5.492, "c": 7.731, "beta": 90.11}, "sites": [["Na", "2a", 0.2458, 0, 0.0016], ["Ho", "2a", 0.2659, 0.1056, 0.5007], ["Ni", "2a", 0.2498, 0.5445, 0.7497], ["W", "2a", 0.239, 0.5394, 0.2348], ["O", "2a", 0.0565, 0.2185, 0.779], ["O", "2a", 0.0762, 0.238, 0.2167], ["O", "2a", 0.1423, 0.5039, 0.4955], ["O", "2a", 0.3293, 0.5696, 0.0095], ["O", "2a", 0.4385, 0.8193, 0.3155], ["O", "2a", 0.4649, 0.845, 0.6854]], "relaxed_in": "r²SCAN+U (U = 2.4 eV on Ni and 3 eV on W)", "starting_structure": "a calculated one from the Open Quantum Materials Database"}, "ground_state": {"method": "r²SCAN+U", "program": "our DFT code", "energy_above_hull_meV_per_atom": 8, "magnetic_order_without_4f_moments": "antiferromagnetic"}, "notes_on_the_results": {"notes": ["The zone's boundary is listed only where a wave doubles the cell. The softest mode there has 42% of its kinetic energy on Ho, 33% on W and 15% on O, and moves the atoms mostly along a. Ho moves furthest.", "The forces are those of its calculated antiferromagnetic order at 0 K.", "The remaining notes are on the crystal's structure and ground state.", "The ground state's band edges weren't searched for again with spin–orbit coupling, so its gap with that may be too wide."]}, "run_times": {"this_property": ["Our DFT code, r²SCAN+U single point, 271 runs (spin-polarised): from 28 s (40 atoms, 32 k-points) to 2.1 min (80 atoms, 16 k-points) on 16 vCPUs (Intel Xeon), summing to 5.6 h.", "Our DFT code, PBEsol+U single point, 2 runs (40 atoms, spin-polarised): 46 s (24 k-points) and 3.0 min (96 k-points) on 16 vCPUs (Intel Xeon).", "Our DFT code, PBEsol+U relaxation (40 atoms, 24 k-points, spin-polarised, 8 steps): 2.9 min on 16 vCPUs (Intel Xeon).", "Our DFT code, PBEsol+U single point with band energies, 3 runs (40 atoms, 96 k-points, spin-polarised): from 4.2 min (bands at 9 k-points) to 8.7 min (bands at 74 k-points) on 16 vCPUs (Intel Xeon), summing to 20 min.", "Our DFT code, PBEsol+U DFPT permittivity and Born charges with their ground state (40 atoms, 24 k-points, 96-point k-mesh for the field's response in a reduced basis, spin-polarised): 23 min on 16 vCPUs (Intel Xeon).", "phonopy, phonon spectrum and thermal properties from given force constants (20 atoms): 6 s on 4 vCPUs (AMD EPYC).", "phonopy, phonon density of states from given force constants (20 atoms): 3 s on 4 vCPUs (AMD EPYC).", "phonopy, phonon dispersion from given force constants (20 atoms): 1 s on 4 vCPUs (AMD EPYC).", "Together these used 103 vCPU-hours."]}}